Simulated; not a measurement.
{"formula": "Ag2GeSeS2", "space_group": "Cmc2_1", "property": "spontaneous polarisation and its reversal", "method": {"name": "r²SCAN, by the Berry phase along a path from a relaxed non-polar structure, at 0 K", "program": "The DFT code, with our own scripts for that structure, the path, the branch and the barrier", "known_error": "No measurement tests this route's polarisation, but those of 22 ferroelectric phases were typically 28% from the measured ones in our tests."}, "notes": ["The polarisation by this route is the change from the reference, a non-polar structure halfway to the reversed crystal, on the one branch that the Berry phase follows over 7 points of a path from there to the crystal, which are interpolated and not relaxed. It is the charge that this route carries, and one that moves other atoms, or turns whole molecules, can give another size or the opposite sign.", "The reference was relaxed with its symmetry held, and is given with its own axes, origin and order of sites.", "The shifts of the crystal's sites run from the reference to the crystal, and are measured from the mean of the S atoms.", "The reference is the top of the path. Another route could be easier.", "The ideal field comes from the path's steepest slope of the energy against the polarisation, with the whole crystal turning over at once. Real crystals switch at far lower fields, by moving the walls between domains, if they don't break down first.", "References were sought only in the crystal's primitive cell. An antipolar order that needs a larger cell wasn't tried, and could lie far lower, even below the crystal.", "The remaining notes are on the crystal's structure and ground state.", "r²SCAN puts Cu's and Ag's filled d levels too high, so such a compound's gap is typically 0.6 to 1.1 eV too narrow, and can close."], "caution": "Some of these results are doubtful; see the notes after them.", "values": {"spontaneous_polarisation_μC_per_cm2": null, "switching_barrier_upper_bound_meV_per_atom": 130, "polar_well_depth_upper_bound_meV_per_atom": 130, "ideal_switching_field_upper_bound_MV_per_cm": 34.5, "polarisation_by_this_route_μC_per_cm2": 50.6, "its_components_along_the_axes_μC_per_cm2": {"c": 50.6}, "quanta_between_branches_μC_per_cm2": {"c": 37.7}, "shifts_along_the_polarisation_Å": {"Ag": 0.83, "Ge": 0.55, "Se": -0.3, "S": 0.0}, "reference_band_gap_eV": 0.48, "reference_energy_above_the_crystal_meV_per_atom": 130, "reference_structure": {"space_group": "Cmcm", "cell": {"a": 12.528, "b": 7.546, "c": 5.856}, "sites": [["Ag", "8g", 0.1773, 0.1485, 0.25], ["Ge", "4c", 0, 0.6744, 0.25], ["Se", "4c", 0, 0.361, 0.25], ["S", "8g", 0.1511, 0.819, 0.25]]}}, "structure": {"cell": {"a": 11.934, "b": 7.116, "c": 6.653}, "sites": [["Ag", "8b", 0.1677, 0.1425, 0], ["Ge", "4a", 0, 0.3343, 0.4588], ["Se", "4a", 0, 0.3472, 0.8301], ["S", "8b", 0.1555, 0.1912, 0.3757]], "relaxed_in": "r²SCAN", "starting_structure": "a calculated one, made by putting other elements into a structure from the Materials Project or the Crystallography Open Database and relaxing it with the learned potential PET-OMat"}, "ground_state": {"method": "r²SCAN", "program": "dft", "energy_above_hull_meV_per_atom": 8, "magnetic_order": "none"}, "notes_on_the_results": {"notes": ["The polarisation is given as this route's and not as the crystal's, since the route breaks covalent bonds of Ge and Se, and so doesn't show that a field could reverse the crystal.", "The path has a gap at every point that was calculated."]}, "run_times": {"this_property": ["r²SCAN relaxation, 3 runs (12 atoms): from 6 s (72 k-points, 2 steps) to 91 s (72 k-points, 15 steps) on 16 vCPUs, summing to 1.9 min.", "r²SCAN single point with band energies (12 atoms, 96 k-points, bands at 97 k-points): 6 s on 16 vCPUs (AMD EPYC).", "r²SCAN single point with band energies, 3 runs (12 atoms, 96 k-points): from 21 s (bands at 16 k-points) to 39 s (bands at 7 k-points) on 4 vCPUs (Intel Xeon), summing to 81 s.", "r²SCAN single point with Berry-phase polarisation, 7 runs (12 atoms, 150 k-points): 29 s to 2.6 min each on 4 vCPUs, summing to 9.5 min.", "Together these used 76 vCPU-minutes."]}}